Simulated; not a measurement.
{"material": "amorphous P₀.₈Ta₀.₂O₂.₅ on 4H-SiC", "family": "amorphous insulators on GaN and silicon carbide", "design": {"channel": "4H-SiC", "host": "P", "guest": "Ta", "share": 0.2, "nitrogen": 0}, "what": "one cell of amorphous P₀.₈Ta₀.₂O₂.₅", "formula": "Ta6O75P24", "method": "Quenched from the melt with the learned potential PET-MAD, which also gave the vibrations, and relaxed with its cell in r²SCAN (our DFT code). The gap with vibrations is from one snapshot, so its difference from the gap at rest is noisy. A gap is at Γ. It passes over one filled level for every 20 anions, and up to as many empty ones that are spread over fewer than ten atoms. The optical permittivity is from r²SCAN in VASP.", "check_against_measurements": {"summary": "Barriers for holes were compared with 18 photoemission values from three groups, mostly of simple oxides on GaN. A change of insulator within one group's values was 0.63 eV off, against 1.03 eV for predicting no change, but among the metal oxides alone it was hardly better than predicting no change. Barriers for electrons failed the same check (1.6 eV off, no better than no change), and oxynitrides, the interface's own dipole and the other properties are unchecked.", "properties": {"barrier for holes": {"bar": "missed, with an error in a change of 0.63 eV, where 0.5 was allowed and predicting no change gives 1.03", "least_change_taken_as_resolved": "0.65 eV"}}, "failed": {"barrier for electrons": "an error in a change of 1.63 eV, against a bar of 0.50 and 1.60 for predicting no change"}}, "known_limit": "Against 12 measured cases on GaN and SiC, ten of this method's conduction edges were within about 0.8 eV, as often high as low. MgO's was about 3 eV too low, and that of an oxide of Al and Ti 1.5 eV too high. So a change in the barrier for electrons between insulators was no better than predicting none.", "caveats": ["By our own rule, a cell is partly crystallised if its cations' strongest Bragg peak is over half a perfect crystal's. Glassy ones have 0.15 to 0.4 of it, and some lie between.", "The hybrid's gaps of these glasses can miss those of real films by about 2 eV either way. Silica's is 9.9 eV against a measured 8.9 (Afanas'ev and Stesmans, 2000), and MgO's barriers on GaN are 2.3 eV for holes and 0.1 for electrons, against a measured 1.2 and 2.8 (Supardan and colleagues, 2019)."], "quench_ps": 14.1, "partly_crystallised": false, "density_g_cm3": 2.767, "optical_permittivity_zz": 2.26, "gap_ev": {"r2scan": 3.06, "hse06": 4.399, "dielectric_dependent_pbe0": 7.063, "dielectric_dependent_pbe0_with_vibrations": 6.493}, "cations": {"P": {"anions_around": 4.0, "median_bond_angstrom": 1.558}, "Ta": {"anions_around": 6.0, "median_bond_angstrom": 1.975}}, "largest_force_left_ev_angstrom": 0.067, "structure_from_learned_potential": {"lattice_angstrom": [[12.661, 0.0, 0.0], [0.0, 12.661, 0.0], [0.0, 0.0, 12.661]], "sites_fractional": [["O", 0.2645, 0.5374, 0.3232], ["O", 0.6942, 0.2696, 0.4674], ["O", 0.7449, 0.6045, 0.3329], ["O", 0.347, 0.6362, 0.9922], ["O", 0.8995, 0.6562, 0.1845], ["O", 0.8031, 0.2888, 0.0931], ["P", 0.4092, 0.1208, 0.4197], ["P", 0.5334, 0.7731, 0.563], ["Ta", 0.2755, 0.795, 0.5334], ["P", 0.5062, 0.685, 0.2273], ["P", 0.4537, 0.0297, 0.8251], ["P", 0.3527, 0.5972, 0.3877], ["P", 0.6314, 0.0081, 0.0946], ["O", 0.2857, 0.8247, 0.0604], ["O", 0.8842, 0.0333, 0.9453], ["O", 0.3898, 0.5422, 0.4802], ["P", 0.2943, 0.9537, 0.3239], ["O", 0.5801, 0.9737, 0.1958], ["O", 0.8858, 0.1084, 0.3392], ["Ta", 0.9984, 0.6837, 0.2917], ["O", 0.0624, 0.1878, 0.3983], ["O", 0.9266, 0.113, 0.142], ["O", 0.5986, 0.6224, 0.1825], ["P", 0.5844, 0.1713, 0.9451], ["O", 0.9315, 0.5602, 0.3717], ["O", 0.5686, 0.8259, 0.6715], ["O", 0.4438, 0.7362, 0.1397], ["O", 0.8921, 0.5124, 0.6658], ["O", 0.4129, 0.7507, 0.578], ["O", 0.4116, 0.2339, 0.4235], ["O", 0.544, 0.272, 0.9789], ["P", 0.9236, 0.3634, 0.8823], ["O", 0.955, 0.4061, 0.1578], ["Ta", 0.5531, 0.9188, 0.3434], ["O", 0.1016, 0.5946, 0.2414], ["O", 0.8821, 0.7972, 0.3475], ["O", 0.2485, 0.1112, 0.6583], ["O", 0.7301, 0.0722, 0.1115], ["P", 0.7921, 0.3257, 0.4827], ["O", 0.5098, 0.0606, 0.3777], ["O", 0.0369, 0.0012, 0.2671], ["O", 0.781, 0.4492, 0.4471], ["O", 0.5329, 0.9314, 0.8317], ["P", 0.3256, 0.717, 0.0708], ["O", 0.6194, 0.7636, 0.8508], ["O", 0.742, 0.6788, 0.0237], ["O", 0.551, 0.7721, 0.2984], ["P", 0.7973, 0.8561, 0.288], ["O", 0.5387, 0.1226, 0.8391], ["O", 0.8528, 0.9504, 0.2253], ["P", 0.9567, 0.1774, 0.4405], ["O", 0.0781, 0.9357, 0.0805], ["O", 0.6542, 0.906, 0.0296], ["Ta", 0.7525, 0.628, 0.1642], ["O", 0.8324, 0.3685, 0.793], ["O", 0.3898, 0.0528, 0.5219], ["O", 0.9948, 0.6664, 0.6199], ["O", 0.706, 0.1614, 0.9309], ["O", 0.2195, 0.4668, 0.1372], ["O", 0.5996, 0.6877, 0.5255], ["P", 0.8197, 0.5595, 0.4137], ["O", 0.9123, 0.2466, 0.9222], ["O", 0.4432, 0.6068, 0.2963], ["O", 0.4351, 0.0361, 0.7021], ["O", 0.9146, 0.1302, 0.5375], ["O", 0.8174, 0.6989, 0.7079], ["P", 0.8002, 0.4247, 0.6879], ["P", 0.8578, 0.3991, 0.0974], ["P", 0.0839, 0.7158, 0.5514], ["O", 0.8765, 0.8396, 0.9837], ["O", 0.364, 0.0307, 0.8949], ["O", 0.8681, 0.4302, 0.9738], ["P", 0.9263, 0.0505, 0.2436], ["O", 0.3995, 0.9035, 0.297], ["O", 0.1929, 0.6628, 0.5701], ["P", 0.5241, 0.812, 0.7893], ["O", 0.3015, 0.9165, 0.6234], ["P", 0.3293, 0.0361, 0.6313], ["O", 0.3119, 0.7137, 0.4025], ["O", 0.1163, 0.8295, 0.5734], ["O", 0.7855, 0.9017, 0.8374], ["P", 0.2162, 0.5563, 0.2067], ["O", 0.2649, 0.6656, 0.1753], ["O", 0.0748, 0.8097, 0.2408], ["P", 0.8998, 0.9219, 0.89], ["O", 0.2456, 0.9023, 0.421], ["O", 0.9927, 0.9103, 0.8249], ["O", 0.7447, 0.7891, 0.204], ["O", 0.0252, 0.4, 0.8466], ["O", 0.8936, 0.2925, 0.4217], ["O", 0.5532, 0.0756, 0.0282], ["Ta", 0.8347, 0.1554, 0.0174], ["O", 0.218, 0.9481, 0.2291], ["O", 0.0536, 0.7048, 0.4358], ["O", 0.5328, 0.873, 0.4856], ["P", 0.8732, 0.6317, 0.6346], ["Ta", 0.7292, 0.8076, 0.9461], ["P", 0.1004, 0.918, 0.1908], ["O", 0.8224, 0.6291, 0.519], ["O", 0.7105, 0.9085, 0.3559], ["O", 0.6952, 0.4691, 0.6833], ["O", 0.4221, 0.7624, 0.7985], ["O", 0.8316, 0.3393, 0.6024], ["O", 0.3146, 0.0739, 0.3437], ["O", 0.7714, 0.4826, 0.1321]]}, "structure_after_r2scan": {"lattice_angstrom": [[12.537, -0.016, 0.459], [-0.016, 12.053, -0.067], [0.459, -0.067, 12.044]], "sites_fractional": [["O", 0.2621, 0.5249, 0.34], ["O", 0.6926, 0.2423, 0.4867], ["O", 0.7285, 0.5969, 0.3405], ["O", 0.424, 0.5938, 0.0154], ["O", 0.9037, 0.6431, 0.1853], ["O", 0.8134, 0.2756, 0.0723], ["P", 0.4035, 0.1488, 0.4112], ["P", 0.5148, 0.8008, 0.5695], ["Ta", 0.2445, 0.8258, 0.5438], ["P", 0.508, 0.688, 0.2468], ["P", 0.4416, 0.0509, 0.8335], ["P", 0.3333, 0.6009, 0.4123], ["P", 0.6525, 0.9946, 0.072], ["O", 0.3108, 0.7811, 0.0229], ["O", 0.9138, 0.0119, 0.9113], ["O", 0.3567, 0.5545, 0.5174], ["P", 0.301, 0.967, 0.3178], ["O", 0.5933, 0.9667, 0.1819], ["O", 0.9057, 0.1223, 0.3209], ["Ta", 0.9992, 0.667, 0.2952], ["O", 0.0711, 0.1877, 0.4169], ["O", 0.9542, 0.1077, 0.1133], ["O", 0.5978, 0.6191, 0.1882], ["P", 0.6129, 0.1674, 0.9182], ["O", 0.913, 0.5481, 0.384], ["O", 0.5432, 0.8496, 0.6859], ["O", 0.4413, 0.7438, 0.1636], ["O", 0.8748, 0.5157, 0.6727], ["O", 0.3899, 0.8024, 0.5716], ["O", 0.4015, 0.2678, 0.414], ["O", 0.58, 0.2795, 0.9449], ["P", 0.952, 0.3677, 0.8747], ["O", 0.9358, 0.379, 0.2003], ["Ta", 0.5635, 0.9393, 0.3427], ["O", 0.1044, 0.5692, 0.2425], ["O", 0.8835, 0.7925, 0.3539], ["O", 0.249, 0.1679, 0.6825], ["O", 0.7551, 0.0561, 0.0914], ["P", 0.7831, 0.3124, 0.5046], ["O", 0.511, 0.0886, 0.3707], ["O", 0.0622, 0.0056, 0.2507], ["O", 0.7585, 0.4413, 0.4753], ["O", 0.4711, 0.9272, 0.8641], ["P", 0.3609, 0.684, 0.0676], ["O", 0.5871, 0.7631, 0.8572], ["O", 0.7465, 0.6699, 0.0074], ["O", 0.5597, 0.7791, 0.314], ["P", 0.8093, 0.8588, 0.2869], ["O", 0.5592, 0.1066, 0.8175], ["O", 0.8806, 0.9441, 0.2144], ["P", 0.9578, 0.1699, 0.4456], ["O", 0.1056, 0.907, 0.064], ["O", 0.6744, 0.8906, 0.0019], ["Ta", 0.7532, 0.6259, 0.1558], ["O", 0.8331, 0.3815, 0.8279], ["O", 0.3714, 0.0801, 0.5206], ["O", 0.9489, 0.7042, 0.6357], ["O", 0.7358, 0.1461, 0.8968], ["O", 0.2346, 0.4229, 0.1563], ["O", 0.5684, 0.6983, 0.5353], ["P", 0.7973, 0.5536, 0.4255], ["O", 0.9508, 0.2411, 0.8989], ["O", 0.4404, 0.6111, 0.3261], ["O", 0.4141, 0.0419, 0.7077], ["O", 0.9015, 0.1041, 0.5326], ["O", 0.7748, 0.6861, 0.7448], ["P", 0.7862, 0.4216, 0.7198], ["P", 0.8687, 0.3839, 0.1075], ["P", 0.053, 0.7356, 0.5586], ["O", 0.8875, 0.8053, 0.925], ["O", 0.3667, 0.1042, 0.9132], ["O", 0.9321, 0.4258, 0.9932], ["P", 0.951, 0.0522, 0.225], ["O", 0.4094, 0.9127, 0.31], ["O", 0.1555, 0.7052, 0.6167], ["P", 0.4879, 0.8094, 0.8034], ["O", 0.2528, 0.9581, 0.6353], ["P", 0.3103, 0.073, 0.6426], ["O", 0.2803, 0.719, 0.4157], ["O", 0.0747, 0.8561, 0.5338], ["O", 0.7918, 0.9012, 0.7993], ["P", 0.2244, 0.5272, 0.2154], ["O", 0.2744, 0.6363, 0.1676], ["O", 0.0881, 0.799, 0.2477], ["P", 0.9112, 0.9022, 0.8395], ["O", 0.2337, 0.9292, 0.4196], ["O", 0.0002, 0.8903, 0.7564], ["O", 0.7555, 0.789, 0.2011], ["O", 0.0363, 0.4157, 0.8029], ["O", 0.8943, 0.2926, 0.4425], ["O", 0.5784, 0.0772, 0.0154], ["Ta", 0.86, 0.14, 0.9878], ["O", 0.2423, 0.9376, 0.2125], ["O", 0.0463, 0.6707, 0.4514], ["O", 0.5441, 0.9054, 0.496], ["P", 0.842, 0.637, 0.6497], ["Ta", 0.7346, 0.7784, 0.8915], ["P", 0.1229, 0.9034, 0.1807], ["O", 0.7897, 0.6364, 0.5359], ["O", 0.7229, 0.9273, 0.353], ["O", 0.6794, 0.4664, 0.7302], ["O", 0.3945, 0.7411, 0.7935], ["O", 0.8116, 0.3255, 0.633], ["O", 0.3189, 0.0951, 0.326], ["O", 0.7765, 0.4728, 0.1234]]}, "run_times": ["r²SCAN and HSE06 on the channel's crystal in our DFT code (8 atoms): 8 s on 16 vCPUs (Intel Xeon).", "melt, quench and vibrations of the glass with PET-MAD, 6 runs (105 atoms): 1,913 to 1,965 s each on 4 vCPUs (AMD EPYC).", "r²SCAN relaxation of the glass in our DFT code, 6 runs (105 atoms): 298 to 914 s each on 16 vCPUs (AMD EPYC, Intel Xeon).", "levels of the glass in our DFT code, once with HSE06 and twice with dielectric-dependent PBE0, 6 runs (105 atoms): 235 to 437 s each on 16 vCPUs (AMD EPYC, Intel Xeon).", "melt and quench of the insulator on the channel with PET-MAD, 10 runs (285 atoms): 1,349 to 1,845 s each on 16 vCPUs (AMD EPYC).", "r²SCAN relaxation of the stack in our DFT code, 10 runs (381 atoms): 317 to 1,799 s each on 16 vCPUs (Intel Xeon)."]}